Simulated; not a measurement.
{"formula": "PbZrO3", "space_group": "Imma", "property": "phonon spectrum", "method": {"name": "harmonic phonons by finite displacements in r²SCAN", "program": "Our DFT code for the forces and phonopy 4.13 for the interpolation, with our own scripts for the force constants and sums", "known_error": "In our tests of r²SCAN, 11 of 136 crystals with a measured structure had an imaginary mode, and in 7 crystals whose lowest mode was at 20i to 73i cm⁻¹, VASP's lay within 9 cm⁻¹ of it."}, "notes": ["The force constants are from frozen waves at 5 distinct wavevectors, on a superlattice that is at least 11 Å across.", "The LO–TO splitting is from Born charges and ε∞ found by perturbation theory in our DFT code with r²SCAN.", "The zone's boundary is listed only where a wave doubles the cell.", "The dispersion's lines are in the reciprocal axes of the conventional cell, and run from Γ up to the wave that doubles the primitive cell. A point with * is interpolated, which is least sure for the lowest branches, and can make a real mode imaginary. At ζ = 0 the longitudinal modes have their shift for that direction.", "A negative frequency is an imaginary one.", "Wavevectors q are in the reciprocal axes of the conventional cell. After ≡ comes the shortest equivalent one.", "The vibrations are calculated without spin–orbit coupling, which can shift them with such heavy atoms.", "The remaining notes are on the crystal's structure and ground state.", "The gap in r²SCAN is typically 20 to 30% too narrow, by our tests.", "With spin–orbit coupling a gap in r²SCAN is usually too narrow, so it needn't be nearer the real one than the gap without."], "caution": "Some of these results are doubtful; see the notes after them.", "values": {"has_imaginary_modes": true, "most_imaginary_frequency_cm-1": -67, "most_imaginary_at": "Γ", "highest_frequency_cm-1": 776, "optical_frequencies_at_gamma_cm-1": [-67, 44, 52, 66, 71, 79, 102, 136, 171, 175, 179, 183, 226, 246, 275, 277, 290, 301, 307, 315, 345, 461, 467, 495, 532, 533, 776], "frequencies_at_zone_boundary_cm-1": {"q = (0, 1/2, 1/2)": [-58, 19, 49, 56, 59, 61, 67, 118, 146, 162, 168, 185, 203, 212, 228, 242, 244, 246, 276, 277, 281, 295, 410, 414, 499, 504, 504, 508, 720, 727], "q = (0, 0, 1) ≡ (0, 1, 0)": [-56, -44, 21, 46, 55, 56, 97, 101, 116, 133, 157, 188, 210, 215, 226, 231, 266, 272, 273, 292, 305, 322, 409, 438, 439, 460, 487, 539, 689, 745], "q = (1/2, 0, 1/2)": [31, 41, 48, 49, 62, 99, 100, 101, 118, 131, 152, 163, 186, 216, 234, 239, 260, 264, 266, 271, 300, 318, 411, 428, 447, 468, 478, 537, 687, 748], "q = (1/2, 1/2, 0)": [40, 40, 46, 46, 56, 56, 96, 96, 160, 160, 202, 202, 227, 227, 235, 235, 243, 243, 269, 269, 304, 304, 390, 390, 498, 498, 517, 517, 721, 721]}, "dispersion_cm-1": {"(ζ, 0, 0)": {"ζ = 0": [0, 0, 0, 44, 52, 66, 71, 79, 101, 102, 136, 172, 175, 183, 226, 246, 275, 277, 290, 301, 307, 315, 345, 352, 461, 495, 532, 533, 631, 776], "ζ = 1/2*": [33, 35, 49, 54, 58, 66, 90, 113, 143, 156, 171, 211, 215, 220, 230, 235, 243, 246, 252, 291, 292, 324, 387, 401, 448, 505, 506, 511, 686, 737], "ζ = 1": [-56, -44, 21, 46, 55, 56, 97, 101, 116, 133, 157, 188, 210, 215, 226, 231, 266, 272, 273, 292, 305, 322, 409, 438, 439, 460, 487, 539, 689, 745]}, "(0, ζ, 0)": {"ζ = 0": [-67, 0, 0, 0, 44, 52, 66, 71, 102, 111, 136, 171, 179, 183, 226, 246, 275, 277, 280, 301, 307, 315, 345, 372, 467, 495, 532, 533, 638, 776], "ζ = 1/2*": [-38, -16, 29, 38, 57, 63, 84, 97, 104, 143, 168, 190, 191, 207, 224, 233, 241, 262, 278, 284, 311, 336, 370, 408, 474, 497, 512, 548, 678, 769], "ζ = 1": [-56, -44, 21, 46, 55, 56, 97, 101, 116, 133, 157, 188, 210, 215, 226, 231, 266, 272, 273, 292, 305, 322, 409, 438, 439, 460, 487, 539, 689, 745]}, "(0, 0, ζ)": {"ζ = 0": [-67, 0, 0, 0, 44, 66, 71, 79, 102, 116, 136, 171, 175, 179, 226, 246, 271, 277, 290, 293, 307, 315, 345, 393, 461, 467, 532, 533, 646, 776], "ζ = 1/2*": [-62, 28, 48, 52, 56, 60, 76, 115, 150, 158, 164, 174, 192, 192, 224, 228, 246, 261, 266, 284, 294, 304, 407, 421, 445, 491, 493, 517, 690, 744], "ζ = 1": [-56, -44, 21, 46, 55, 56, 97, 101, 116, 133, 157, 188, 210, 215, 226, 231, 266, 272, 273, 292, 305, 322, 409, 438, 439, 460, 487, 539, 689, 745]}}, "density_of_states": {"bin_width_cm-1": 40, "percent_of_modes": [6, 13, 6, 8, 8, 9, 12, 9, 1, 2, 4, 4, 7, 3, 0, 0, 1, 3, 3, 1], "percent_imaginary": 1.7}, "mean_frequency_cm-1": null, "zero_point_energy_meV_per_atom": null, "vibrational_entropy_J_per_K_mol_atoms": null, "isochoric_heat_capacity_J_per_K_mol_atoms": null}, "structure": {"cell": {"a": 5.857, "b": 8.196, "c": 5.897}, "sites": [["Pb", "4e", 0, 0.25, 0.481], ["Zr", "4a", 0, 0, 0], ["O", "4e", 0, 0.25, 0.9249], ["O", "8g", 0.25, 0.0455, 0.25]], "relaxed_in": "r²SCAN", "starting_structure": "a calculated one from the Open Quantum Materials Database"}, "ground_state": {"method": "r²SCAN", "program": "our DFT code", "energy_above_hull_meV_per_atom": 47, "magnetic_order": "none"}, "notes_on_the_results": {"notes": ["There are imaginary modes at 3 of the 5 wavevectors that were calculated. The lowest calculated mode is 67i cm⁻¹ at Γ. It has 59% of its kinetic energy on O and 31% on Pb, and moves the atoms mostly along a. O moves furthest. So the crystal would distort at 0 K, unless zero-point motion prevents it. Heat can make such a structure stable, which harmonic phonons can't show.", "The optical frequencies at Γ are without the shift of the longitudinal modes, which takes none above the highest.", "The sums over the modes don't count as values, since they need every mode to be real. With every imaginary mode, which is 1.7% of all, taken as a real one of the same size, the sums over the zone give a mean frequency of 263 cm⁻¹, a zero-point energy of 48.9 meV per atom, and at 298 K an entropy of 29.3 and a heat capacity of 21.1 J/(K·mol of atoms). The lowest gap in the spectrum runs from 548 to 631 cm⁻¹.", "The remaining notes are on the crystal's structure and ground state.", "Another structure of this formula, a measured one (COD 2003071) in space group Pbam, lies 13 meV per atom below the crystal."]}, "run_times": {"this_property": ["Our DFT code, r²SCAN single point, 13 runs (10 atoms, 128 k-points): 12 to 32 s each on 4 vCPUs (AMD EPYC), summing to 5.2 min.", "Our DFT code, r²SCAN single point, 33 runs (20 atoms, 64 k-points): 9 to 20 s each on 16 vCPUs, summing to 6.8 min.", "Our DFT code, r²SCAN DFPT permittivity and Born charges with their ground state (10 atoms, 5×5×5 k-mesh, further k-points of its own for the field's response): 14 s on 16 vCPUs (AMD EPYC).", "phonopy, phonon spectrum and thermal properties from given force constants (10 atoms): 5 s on 4 vCPUs (AMD EPYC).", "phonopy, phonon density of states from given force constants (10 atoms): 3 s on 4 vCPUs (AMD EPYC).", "phonopy, phonon dispersion from given force constants (10 atoms): 2 s on 4 vCPUs (AMD EPYC).", "Together these used 2.2 vCPU-hours."]}}